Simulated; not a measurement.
{"formula": "SeO2", "space_group": "P4_2/mbc", "property": "phonon-limited carrier mobility", "of": {"carriers": "electrons"}, "method": {"name": "An attempt at the Boltzmann equation with all phonons and electron–phonon matrix elements in PBEsol at the structure given", "program": "ABINIT 10.8.3, and our DFT code for HSE06's bands", "known_error": "In our tests it found imaginary phonons in several crystals that exist at 300 K, among them halides of silver and thallium, and cubic perovskites."}, "notes": ["The remaining notes are on the crystal's structure and ground state.", "The gap in r²SCAN+rVV10 is typically 20 to 30% too narrow, by our tests."], "values": {"drift_mobility_300K_cm2_per_V_s": null}, "structure": {"cell": {"a": 8.283, "c": 5.065}, "sites": [["Se", "8h", 0.1352, 0.207, 0], ["O", "8g", 0.3622, 0.8622, 0.25], ["O", "8h", 0.0586, 0.8278, 0]], "relaxed_in": "r²SCAN+rVV10", "starting_structure": "a calculated one from the Materials Project"}, "ground_state": {"method": "r²SCAN+rVV10", "program": "our DFT code", "energy_above_hull_meV_per_atom": 0, "magnetic_order": "none"}, "notes_on_the_results": {"notes": ["No value is given, since the crystal has imaginary phonons in PBEsol at this structure, which wasn't relaxed in PBEsol. The crystal may distort, or be held by its atoms' own motion, or PBEsol may be wrong at this structure.", "The remaining notes are on the crystal's structure and ground state.", "The crystal's relaxation began in space group Pbam with 24 atoms in the primitive cell, and ended within 0.03 Å of the higher symmetry of space group P4_2/mbc."]}, "run_times": {"this_property": ["ABINIT, PBEsol search for band valleys with its ground state (24 atoms, bands with spin–orbit coupling): 5.2 h on 32 vCPUs (AMD EPYC).", "ABINIT, PBEsol DFPT electron–phonon coupling with its ground state and iterative Boltzmann mobilities, stopped early after an imaginary phonon (24 atoms, 12-point q-mesh, bands with spin–orbit coupling): 6.8 h on 60 vCPUs (Intel Xeon)."]}}